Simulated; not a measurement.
{"formula": "Ta2FeRu5B2", "space_group": "P4/mbm", "property": "plasma frequency and Fermi velocity", "method": {"name": "r²SCAN", "program": "The DFT code and BoltzTraP2 26.3.1", "known_error": "In our tests on 28 metals, its plasma frequencies missed the measured ones by 13% in the median and were mostly too high, most of all in the magnets Fe and FeSn, at 1.7 and 2.6 times the measured."}, "notes": ["BoltzTraP2 interpolated the bands from 112 irreducible k-points. The sums over the Fermi surface are at 300 K, without spin–orbit coupling. The plasma frequency is Drude's, unscreened. All electrons are taken to have one mean free path λ, which isn't calculated. Correlations that make electrons heavier are left out.", "These are the figures of the magnetic order that is given, and can change much with that order.", "The remaining notes are on the crystal's structure and ground state.", "r²SCAN can give a metal moments that are too large, or that the real one lacks, and can choose the wrong order."], "structure": {"cell": {"a": 9.202, "c": 2.99}, "sites": [["Ta", "4g", 0.1767, 0.6767, 0], ["Fe", "2a", 0, 0, 0], ["Ru", "2c", 0, 0.5, 0.5], ["Ru", "8j", 0.0716, 0.2139, 0.5], ["B", "4g", 0.375, 0.875, 0]], "relaxed_in": "r²SCAN", "starting_structure": "a calculated one from the Alexandria database"}, "values": {"plasma_frequency_eV": 2.96, "rms_fermi_velocity_1e5_m_per_s": 3.62, "resistivity_times_mean_free_path_1e-16_ohm_m2": 21.6, "lowest_plasma_frequency_eV": 1.82, "highest_plasma_frequency_eV": 4.43, "resistivity_times_mean_free_path_along_best_axis_1e-16_ohm_m2": 10.6, "resistivity_times_mean_free_path_along_worst_axis_1e-16_ohm_m2": 45.1}, "ground_state": {"method": "r²SCAN", "program": "dft", "energy_above_hull_meV_per_atom": 0, "magnetic_order": "antiferromagnetic"}, "notes_on_the_results": {"notes": ["The plasma frequency is 1.82 eV in the ab plane and 4.43 along c, with a root mean square of 2.96. On their own k-mesh, these sums have 0.32 states per eV and atom at the Fermi level.", "The resistivity times λ is 45.1 × 10⁻¹⁶ Ω m² in the ab plane and 10.6 along c, with a harmonic mean of 21.6."]}, "run_times": {"this_property": ["r²SCAN single point with band energies, 3 runs (20 atoms, 352 k-points, spin-polarised): from 35 s (bands at 50 k-points) to 83 s (bands at 112 k-points) on 16 vCPUs (Intel Xeon), summing to 3.3 min.", "BoltzTraP2, band interpolation and Boltzmann transport, 2 runs (20 atoms, 22 bands): 4 s (50 irreducible k-points) and 4 s (112 irreducible k-points) on 4 vCPUs (Intel Xeon).", "Together these used 53 vCPU-minutes."]}}